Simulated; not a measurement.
{"formula": "YH3", "space_group": "P-3c1", "property": "electronic permittivity and Born charges", "method": {"name": "HSE06 perturbation theory, with the ions held, on the structure from r²SCAN", "program": "dft", "known_error": "In our tests of HSE06 on 19 crystals without moments, the electronic permittivity was typically 2% from the measured one, and at worst 35% too low."}, "notes": ["The indices and the reflectance, at normal incidence, hold well below the gap and above the vibrations, and the polarisability is by Clausius and Mossotti's relation. A single permittivity is a mean over directions, and the single index and the reflectance follow from the mean electronic permittivity. The principal indices are listed lowest first, and the birefringence is their spread.", "Tensors have x along a and y in the plane of a and b, and a Born tensor is that of the atom at its site's listed position, with a row for each direction of the field. An element's sites are numbered in the structure's order."], "caution": "Some of these results are doubtful; see the notes after them.", "structure": {"cell": {"a": 6.333, "c": 6.608}, "sites": [["Y", "6f", 0.3374, 0, 0.25], ["H", "2a", 0, 0, 0.25], ["H", "4d", "1/3", "2/3", 0.1887], ["H", "12g", 0.0315, 0.3526, 0.9091]], "relaxed_in": "r²SCAN", "starting_structure": "a measured one, of the deuterated compound, from the Crystallography Open Database"}, "values": {"electronic_permittivity": 6.49, "refractive_index": 2.55, "principal_refractive_indices": [2.501, 2.571, 2.571], "birefringence": 0.07, "reflectance_below_the_gap": 0.19, "electronic_polarisability_Å3_per_formula_unit": 5.91, "electronic_permittivity_tensor": [[6.61, 0, 0], [0, 6.61, 0], [0, 0, 6.26]], "born_charges_e": [{"site": "Y", "mean": 3.32, "tensor": [[3.43, 0, 0], [0, 3.53, 0.04], [0, 0.08, 3.0]]}, {"site": "H1", "mean": -1.04, "tensor": [[-1.31, 0, 0], [0, -1.31, 0], [0, 0, -0.49]]}, {"site": "H2", "mean": -1.04, "tensor": [[-1.3, 0.02, 0], [-0.02, -1.3, 0], [0, 0, -0.51]]}, {"site": "H3", "mean": -1.14, "tensor": [[-1.18, 0.06, 0.05], [0.06, -1.0, 0.06], [0.04, 0.03, -1.25]]}]}, "ground_state": {"method": "r²SCAN", "program": "dft", "energy_above_hull_meV_per_atom": 0, "magnetic_order": "none"}, "notes_on_the_results": {"notes": ["Where the gap without exact exchange is narrow or closed, as it is here, HSE06's electronic permittivity can be far off.", "The structure's stability wasn't tested in HSE06. In r²SCAN a vibration at Γ is imaginary, at 401i cm⁻¹.", "The remaining notes are on the crystal's structure and ground state.", "In r²SCAN, a gap as narrow as this crystal's is often half the real one, or less."]}, "run_times": {"this_property": ["HSE06 single point (24 atoms, 48 k-points): 16 s on 16 vCPUs (Intel Xeon).", "HSE06 DFPT permittivity and Born charges with their ground state (24 atoms, 48 k-points, 432-point k-mesh for the field's response in a reduced basis, 1,280-point k-mesh for the sum of the electric susceptibility, 2×2×2 k-mesh for the exact exchange in that response): 21 min on 32 vCPUs (Intel Xeon).", "Together these used 11 vCPU-hours."]}}